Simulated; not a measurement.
{"material": "amorphous Sb₄₇Te₅₃", "nominal_atomic_percent": {"Sb": 47.0, "Te": 53.0}, "how_its_cells_were_made": "A learned potential (a NEP) cooled 6 melts of about 100 atoms (starting temperature 1200 K) at 2.1 to 6.3 K/ps, under 0.3 GPa, and another, PET-MAD, annealed them. VASP, in r²SCAN+rVV10 without spin, then relaxed each glass's atoms and volume at 0 K. The melts were cooled under a load, which was chosen to bring six trial glasses near their measured densities. So fast a quench leaves more disorder than a real glass has, and the composition may really crystallise or unmix.", "cell": "Number 4 of 6. One cell's values scatter about the glass's.", "atoms_in_the_cell": {"Sb": 48, "Te": 54}, "structure": {"method": "A learned potential's quench, last relaxed in r²SCAN+rVV10 by our DFT code.", "cubic_cell_side_angstrom": 15.356, "positions_angstrom": {"Sb": [[6.36, 0.57, 9.26], [13.51, 1.81, 13.04], [1.46, 8.12, 6.62], [1.45, 10.54, 12.28], [14.11, 7.99, 5.52], [12.59, 8.37, 13.52], [11.86, 0.2, 3.46], [5.61, 10.01, 10.23], [7.06, 10.19, 13.96], [8.34, 8.22, 7.71], [11.67, 12.3, 8.56], [0.59, 7.02, 0.67], [8.61, 2.72, 9.95], [5.85, 0.32, 2.18], [11.12, 5.34, 7.93], [2.64, 14.32, 14.36], [4.6, 3.54, 13.18], [5.36, 4.45, 2.3], [8.61, 2.67, 5.49], [14.62, 14.42, 10.85], [11.4, 15.18, 13.37], [2.55, 6.48, 13.88], [2.56, 12.04, 8.43], [5.47, 12.25, 7.99], [2.38, 13.39, 3.27], [5.65, 11.48, 1.22], [11.76, 11.3, 4.21], [5.43, 14.86, 6.56], [9.18, 13.64, 0.9], [14.65, 3.6, 6.17], [13.17, 8.48, 9.52], [11.5, 2.85, 9.27], [8.57, 12.41, 8.71], [9.75, 4.0, 13.71], [2.86, 1.15, 9.87], [5.33, 10.19, 5.91], [10.89, 9.81, 0.06], [2.45, 6.75, 4.2], [11.9, 5.04, 2.93], [14.83, 14.68, 6.14], [5.82, 8.0, 12.36], [8.54, 6.89, 4.19], [2.49, 2.27, 4.24], [4.68, 2.9, 8.4], [1.74, 5.43, 9.74], [13.87, 2.76, 0.41], [7.01, 8.13, 1.98], [0.87, 2.94, 10.93]], "Te": [[5.77, 12.08, 12.22], [6.35, 13.9, 15.2], [0.6, 6.95, 11.9], [11.35, 1.67, 1.07], [5.5, 7.94, 7.81], [15.22, 14.78, 14.96], [14.32, 10.21, 3.71], [6.2, 2.43, 0.25], [14.09, 5.54, 8.2], [12.57, 10.41, 11.52], [2.34, 14.95, 5.94], [5.23, 6.94, 4.29], [14.06, 12.89, 13.27], [9.02, 1.38, 12.89], [2.55, 11.93, 0.46], [8.53, 13.9, 10.98], [7.96, 4.5, 7.63], [11.73, 14.85, 10.53], [1.97, 10.81, 5.93], [14.63, 1.27, 8.15], [11.8, 9.71, 7.34], [4.65, 0.95, 12.08], [12.61, 5.32, 0.19], [8.43, 11.32, 2.26], [5.14, 12.84, 3.78], [3.64, 9.22, 13.77], [14.76, 9.38, 15.01], [8.73, 4.36, 2.96], [9.56, 11.46, 13.51], [14.57, 1.08, 3.85], [14.61, 5.68, 3.84], [8.04, 4.97, 11.63], [11.11, 7.7, 3.34], [5.86, 6.29, 0.11], [2.79, 0.41, 1.76], [2.47, 9.55, 9.79], [9.06, 7.7, 15.22], [5.29, 2.25, 4.65], [12.19, 13.06, 2.01], [8.64, 15.32, 3.19], [1.76, 3.29, 13.6], [2.08, 4.12, 6.51], [14.64, 12.45, 8.85], [2.35, 13.12, 11.67], [8.27, 10.19, 5.69], [2.55, 4.2, 1.87], [10.91, 6.96, 10.29], [8.59, 9.87, 10.08], [2.2, 8.75, 2.18], [11.55, 13.57, 6.0], [12.09, 4.09, 12.06], [8.22, 0.03, 7.12], [11.3, 2.21, 6.3], [4.54, 4.98, 10.43]]}}, "density": {"method": "The volume that VASP's r²SCAN+rVV10 gave after the learned potential's quench.", "known_error": "It was about 4% under the measured density in 32 chalcogenide glasses and films.", "g_per_cm3": 5.84}, "thermal_conductivity": {"method": "Calculated by the harmonic theory of Allen and Feldman, in r²SCAN+rVV10 without spin, by our plane-wave PAW DFT code. That relaxed the cell's atoms again at its volume, to 0.003 eV/Å, and found its force constants by perturbation theory, at 300 eV and Γ. They were interpolated to 4×4×4 wavevectors. The long-ranged forces of the Born charges are left out in this cell, where the filled and empty levels at that k-point, which may be a defect's, lie within 0.5 eV, and the levels there are smeared by 0.05 eV. A mode's diffusivity sums its couplings to the others by the heat flux, and we gave that sum's delta function a Gaussian's standard deviation of 0.26 meV, which is four spacings of the lower half of the modes. The modes have Bose–Einstein statistics, and the structure is frozen at every temperature. Anharmonicity, the long free paths of sound waves, any electrons' heat and a film's interfaces are left out.", "known_error": "It usually reads low, and it failed its check on changes. For about 35 chalcogenide glasses and films at room temperature, it gave a median of about 0.75 of the measured value, and 0.6 to 1.15 for eight in ten. Most bulk selenides read about 0.7, as did Ge₂Sb₂Te₅, the best-measured film, while one laboratory's films and two Te-rich glasses mostly read high. It followed the changes among bulk Ge–Ga–Se glasses, but among like tellurides it did worse than assuming none. Other temperatures are unchecked, and many such glasses soften or crystallise below 600 K.", "cautions": ["Some of these results are doubtful; see the notes after them."], "at_300_k_w_per_m_k": 0.177, "along_x_y_and_z_at_300_k_w_per_m_k": [0.197, 0.158, 0.175], "by_temperature_w_per_m_k": {"100 K": 0.165, "150 K": 0.172, "200 K": 0.175, "250 K": 0.176, "300 K": 0.177, "400 K": 0.177, "500 K": 0.178, "600 K": 0.178}, "notes_on_the_results": {"cautions": ["In this cell, some interpolated modes away from Γ are imaginary, and are left out.", "In this cell, halving or doubling the Gaussian changes the value at 300 K by 12%.", "In this cell, halving or doubling the Gaussian changes the value at 100 K by 13%."]}}, "notes_on_the_results": {"remarks": ["6 of the 6 melts showed Bragg peaks at first, and ended amorphous only when cooled again, faster."]}, "run_times": ["r²SCAN+rVV10 relaxation, perturbation theory and Allen–Feldman sums in our DFT code (102 atoms): 3,197 s on 16 vCPUs (AMD EPYC)."]}